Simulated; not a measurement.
{"formula": "MgAg2Zn", "space_group": "Fm-3m", "property": "Raman spectrum", "method": {"name": "harmonic modes at Γ, from force constants by perturbation theory in r²SCAN", "program": "The DFT code, with our own scripts for the modes and their symmetries", "known_error": "In our tests on 8 metals, half of 23 measured Raman lines were met within 2.1%, but three were 13 to 15% off."}, "notes": ["The lines' areas aren't calculated.", "The k-points can move a metal's low modes far: in our tests a denser mesh raised one by half in one metal, and made a large imaginary one real in another."], "caution": "Some of these results are doubtful; see the notes after them.", "values": {"lines_allowed_by_symmetry": 1, "strongest_line_cm-1": 98, "strongest_line_percent_of_area": null, "strongest_line_efficiency_1e-9_per_cm_per_sr": null, "total_efficiency_1e-9_per_cm_per_sr": null, "lines": [{"frequency_cm-1": 98, "symmetry": "T2g", "kinetic_energy_and_motion": "Ag 100%"}], "optical_modes_by_where_symmetry_allows_them": {"Raman": "T2g", "infrared": "2T1u"}}, "structure": {"cell": {"a": 6.421}, "sites": [["Mg", "4a", 0, 0, 0], ["Ag", "8c", 0.25, 0.25, 0.25], ["Zn", "4b", 0.5, 0.5, 0.5]], "relaxed_in": "r²SCAN", "starting_structure": "a measured one from the Crystallography Open Database"}, "ground_state": {"method": "r²SCAN", "program": "dft", "energy_above_hull_meV_per_atom": 4, "magnetic_order": "none"}, "notes_on_the_results": {"notes": ["In r²SCAN the crystal has no gap, so any laser would be in resonance.", "A separate calculation of its harmonic spectrum, by frozen waves, found no imaginary mode at its own wavevectors."]}, "run_times": {"this_property": ["r²SCAN DFPT Γ-point phonons with their ground state (4 atoms, 15×15×15 k-mesh): 1.7 min on 16 vCPUs (AMD EPYC)."]}}